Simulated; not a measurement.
{"formula": "La3BiS6", "space_group": "R-3", "property": "Bader charges", "method": {"name": "r²SCAN+rVV10, with Bader's analysis of the density", "program": "our DFT code", "known_error": "In our tests on over 100 crystals, our DFT code's and VASP's mean charges of an element differed by 0.01 e in the median, and by about 0.3 e at most, in perchlorates, where our DFT code's match a calculation with all the electrons."}, "notes": ["A Bader charge is not an oxidation state: in a salt it's usually smaller, and in an alloy it also counts how the atoms share the space.", "Our own script averages the atoms' charges, and gives any maximum of the density on a bond between two like atoms of a non-metal or metalloid to those atoms.", "The values leave out spin–orbit coupling.", "The remaining notes are on the crystal's structure and ground state.", "Without spin–orbit coupling, the gap in r²SCAN+rVV10 of a compound of Pb, Bi or Po can be far wider than the real one, as it is in PbTe and Bi₂Te₃.", "With spin–orbit coupling a gap in r²SCAN+rVV10 is usually too narrow, so it needn't be nearer the real one than the gap without."], "values": {"mean_charges_e": {"La": 1.95, "Bi": 1.44, "S": -1.22}, "mean_basin_volumes_Å3": {"La": 22.4, "Bi": 21.4, "S": 34.2}}, "structure": {"cell": {"a": 11.995, "c": 14.15}, "sites": [["La", "18f", 0.0471, 0.2689, 0.2036], ["Bi", "3a", 0, 0, 0], ["Bi", "3b", 0, 0, 0.5], ["S", "18f", 0.0222, 0.2124, 0.4009], ["S", "18f", 0.031, 0.1912, 0.876]], "relaxed_in": "r²SCAN+rVV10", "starting_structure": "a calculated one from the Alexandria database"}, "ground_state": {"method": "r²SCAN+rVV10", "program": "our DFT code", "energy_above_hull_meV_per_atom": 78, "magnetic_order": "none"}, "run_times": {"this_property": ["Our DFT code, r²SCAN+rVV10 single point with Bader charges (20 atoms, 81 k-points): 13 s on 16 vCPUs (AMD EPYC)."]}}